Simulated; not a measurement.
{"formula": "Ba2ScGaO5", "space_group": "Imma", "property": "surface energy and band edges", "of": {"face": "(0 1 1)", "termination": "half a plane of Sc, with O at 0.45 Å beneath it as cut"}, "method": {"name": "r²SCAN on a slab, with HSE06 for the band edges that are marked so", "program": "dft", "known_error": "In our tests on ten faces, ionisation energies were on average 0.4 eV off in HSE06 and 0.8 in r²SCAN, and up to 1.1 and 1.7 too low (MgO), and seven faces' affinities 0.3 and 0.4 eV off on average, and up to 0.9 and 1.2; the surface energy is untested."}, "notes": ["The band edges are the crystal's own, and leave out the face's states in the gap.", "The cut leaves half of one plane on each side, and a face that ends in a whole plane can have very different values.", "The cut breaks 16.4 Ba–O (2.65 to 2.88 Å) and 6.1 Sc–O (2.12 to 2.23 Å) bonds per nm², for the two new faces together.", "The slab is bare and stoichiometric. A learned potential (PET-OMat) chose its cut and starting positions, from which r²SCAN relaxed it, with its middle held. A reconstruction may have been missed.", "The remaining notes are on the crystal's structure and ground state.", "The gap in r²SCAN is typically 20 to 30% too narrow, by our tests."], "caution": "Some of these results are doubtful; see the notes after them.", "structure": {"cell": {"a": 5.903, "b": 15.39, "c": 6.053}, "sites": [["Ba", "8h", 0, 0.1185, 0.5038], ["Sc", "4a", 0, 0, 0], ["Ga", "4e", 0, 0.25, 0.0629], ["O", "4c", 0.25, 0.25, 0.25], ["O", "8g", 0.25, 0.0099, 0.25], ["O", "8h", 0, 0.1426, 0.9369]], "relaxed_in": "r²SCAN", "starting_structure": "a guess, made by putting other elements into another crystal's structure, and relaxing or resizing it with learned potentials", "slab": {"atoms": 108, "thickness_A": 16.9, "surface_cell": {"a": 8.78, "b": 11.81, "gamma": 109.6}}}, "values": {"surface_energy_J_per_m2": 1.14, "ionisation_energy_eV": 3.66, "electron_affinity_eV": 0.26, "ionisation_energy_hse06_eV": 4.31, "electron_affinity_hse06_eV": -0.12, "gap_at_face_eV": 2.4, "empty_surface_states_below_conduction_bottom_eV": 1.0, "tensile_surface_stress_averaged_over_directions_N_per_m": 0.0, "outer_atoms_move_out_from_slab_middle_A": {"Sc": -0.4}}, "ground_state": {"method": "r²SCAN", "program": "dft", "energy_above_hull_meV_per_atom": 11, "magnetic_order": "none"}, "notes_on_the_results": {"notes": ["The lowest of the face's empty states lies only 1.26 eV under the vacuum level, and so may reach well outside the face.", "The remaining notes are on the crystal's structure and ground state.", "The crystal lies 11 meV per atom above another structure of this formula, one from our own calculations in space group Cmcm."]}, "run_times": {"this_property": ["The learned potential PET-OMat, first guess at the structure, which DFT may not use (18 atoms): 11 s on 4 vCPUs (Intel Xeon).", "The learned potential PET-OMat, screening and relaxations of candidate slabs, 4 runs (at most 128 atoms): from 86 s (1 face) to 8.4 min (13 faces) on 16 vCPUs, summing to 15 min.", "r²SCAN single point, 16 runs: from 9 s (36 atoms, 30 k-points) to 3.5 min (90 atoms, 49 k-points, cell with vacuum) on 16 vCPUs, summing to 15 min.", "r²SCAN single point, 3 runs (18 atoms): from 13 s (63 k-points) to 22 s (4×4×4 k-mesh) on 4 vCPUs, summing to 50 s.", "r²SCAN relaxation in a fixed cell, 4 runs (4 k-points, cell with vacuum): from 32 s (54 atoms, 7 steps) to 72 s (108 atoms, 7 steps) on 16 vCPUs, summing to 3.3 min.", "r²SCAN single point with band energies, 2 runs (cell with vacuum): 2.5 min (90 atoms, 9 k-points, bands at 20 k-points) and 2.6 min (108 atoms, 6 k-points, bands at 17 k-points) on 16 vCPUs.", "r²SCAN single point with band energies, 2 runs (18 atoms, 32 k-points, bands at 1 k-point): 8 to 17 s each on 4 vCPUs.", "HSE06 single point, 3 runs: from 15 s (18 atoms, 32 k-points) to 2.3 min (72 atoms, 4 k-points, cell with vacuum) on 16 vCPUs (AMD EPYC), summing to 3.6 min.", "Together these used 11 vCPU-hours.", "These runs were for 5 cuts of its faces together."]}}